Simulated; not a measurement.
{"formula": "ZrO2", "crystal": "monoclinic ZrO2", "space_group": "P2_1/c", "property": "how much a point defect lowers the lattice thermal conductivity", "of": {"defect": "a vacancy on O's site", "site": "4e (0.4302, 0.1654, 0.6567)", "charge": 0, "unpaired_electrons": 0, "masses_amu": {"O": 16.0}, "1e20_per_cm3_as_percent_of_the_atoms": 0.12}, "series": ["Defects on O's site in monoclinic ZrO2, at a charge of 0, as scatterers of heat", "A vacancy on O's site in monoclinic ZrO2, at 4e (0.4302, 0.1654, 0.6567), at each charge, as a scatterer of heat", "A vacancy on O's site in different crystals, at a charge of 0, as a scatterer of heat"], "method": {"programs": "VASP 6.6.1 for the forces, phono3py 4.13 for three-phonon scattering and the Boltzmann equation, FourPhonon 1.3 for four-phonon scattering, and our own scripts for the sum over the three lowest branches, isotope scattering (by Tamura's formula), relaxations, force constants and T-matrix", "steps": ["The defect was relaxed in r²SCAN from only 3 starting structures, which ended within 0.01 eV of each other, and the lowest was kept, so a lower structure may have been missed. Its charge and spin were chosen to give a closed shell, and we haven't checked that this charge is the stable one at any Fermi level.", "It was relaxed in r²SCAN in supercells of 72 and 144 sites, and from r²SCAN's structure in HSE06 and in PBEsol in 72, each at that method's own lattice constants. Its distances and stretching constants are given for the large supercell in r²SCAN, and for the small one in the other two.", "In each of those, force constants were calculated for the first neighbours of the vacant site, and for any far-moved or spin-bearing atoms and their neighbours, by moves of ±0.02 Å, with symmetry used for equivalent atoms. In r²SCAN's small supercell that was done for the nearest 13 atoms, out to about the second neighbours, and every method takes the outer ones' part from there. HSE06 and PBEsol take the change from the small supercell to the large one from r²SCAN. Further out, to about 9 Å, the change in the force constants comes from the defect's strain and the pure crystal's third-order constants.", "Each phonon's rate of scattering is the T-matrix's, which holds to all orders for one defect in an endless crystal (after Mingo and others, 2010). It's averaged over the defect's orientations, multiplied by the concentration, and added to the phonon's other rates. A rate that is given for a frequency is a weighted mean over the phonons within about 12% of it, each scaled to it as the fourth power (or within about 20% and as the square, for the pure crystal's). So near a sharp resonance it can be far from the rate at that very frequency. Mass and bonds interfere, so their separate parts don't add up to the whole. A resonance here is a frequency at which one scattering channel's phase shift rises through an odd multiple of π/2, where that channel scatters as strongly as it can. It may be sharp or very broad, and is counted only if the shift goes on by at least 0.1π before it falls back. The shifts are found with the crystal's spectrum smoothed over about 0.2% of its highest frequency, so a resonance that needs a sharper feature of that spectrum, such as a flat band's edge, isn't counted. In 200 tests on coarser grids of frequencies and wavevectors, 96% gave the same result within 3%. In the others the lowest resonance moved by up to 60%, or was found on only one grid.", "The pure crystal was relaxed in each method, at 0 K and with no thermal expansion. HSE06's was relaxed in r²SCAN with the hybrid's change in the forces and stress added, as found in a supercell of 72 atoms.", "Its harmonic force constants come from moving each atom by ±0.02 Å, in r²SCAN in a supercell of 144 atoms. HSE06's and PBEsol's are those, plus the method's own difference from r²SCAN in 72 atoms. Each supercell has one k-point, away from Γ, and a cutoff of 420 eV. The dipoles' long-range part has VASP's Born charges in PBEsol, and the electronic permittivity in r²SCAN from our DFT code. It's multiplied by 1.04 in HSE06 and 0.92 in PBEsol, as fitted to their distant force constants.", "Its third- and fourth-order constants were fitted to the forces in small, randomly shaken supercells, in r²SCAN and in PBEsol. HSE06 has no fit of its own. It takes r²SCAN's, with the third order multiplied by 1.03, the ratio of the two methods' cubic forces in one shaken supercell.", "The conductivity is the lattice's alone, with three-phonon, four-phonon and natural isotope scattering, and is a mean over directions unless one is named. Relaxation times were summed over a mesh of 2,197 wavevectors, except in the three lowest branches, which our own script summed over 6,000 distinct ones that crowd towards Γ. There the three- and four-phonon rates are interpolated, with the three-phonon ones near Γ calculated on meshes two and four times as fine. For longer waves than were calculated, both are taken to fall as the square of the frequency. What the full solution of the Boltzmann equation adds to the relaxation times' result was taken from a mesh of 125 wavevectors, and the tunnelling between branches was added."], "known_error": "This method missed our pass mark against measurements at 300 K. For 11 impurities that give few free carriers, r²SCAN's added thermal resistivity is typically off by a factor of 1.6, either way, where the mark was 1.5. The worst three are off by 2.5 to 3, and the conductivity itself typically by 22%. Of 21 pairs of their samples that differ clearly, 15 are in the right order. A twelfth impurity gave no result. No oxide is in that check. The change in the force constants is cut off beyond the nearest atoms, in every method alike. Against r²SCAN's own forces for a frozen sound wave, on ten dopants, that put the bonds' part of the scattering off by about 10% in the middle of the acoustic band, and by a typical factor of 1.5 (2.7 at worst) at the lowest frequencies tested, either way. Against published calculations of 12 defects, r²SCAN's added resistivity is within 40% for nine. For three shallow dopants it's about two to four times smaller than theirs, which we haven't explained."}, "results": {"r²SCAN": {"mean_conductivity_at_300_K_W_per_m_K": {"pure": 10.9, "1e17 per cm³": 10.9, "1e18 per cm³": 10.8, "1e19 per cm³": 10.7, "1e20 per cm³": 9.75, "1e21 per cm³": 6.48}, "defects_per_cm3_that_lower_it_by": {"a tenth": 9.6e+19, "half": "over 1e21"}, "with_1e20_defects_per_cm3": {"fall_at_300_K_percent": 10, "added_thermal_resistivity_at_300_K_m_K_per_kW": 11, "other_conductivities_W_per_m_K": {"along a, at 300 K": {"pure": 10.6, "with_defects": 9.63}, "along b, at 300 K": {"pure": 12.6, "with_defects": 11.1}, "across a and b, at 300 K": {"pure": 9.39, "with_defects": 8.49}, "at 200 K": {"pure": 17.6, "with_defects": 14.7}, "at 400 K": {"pure": 8.03, "with_defects": 7.45}, "at 600 K": {"pure": 5.47, "with_defects": 5.24}, "with boundaries that limit free paths to 20 nm, at 300 K": {"pure": 5.2, "with_defects": 4.81}, "with boundaries that limit free paths to 100 nm, at 300 K": {"pure": 7.6, "with_defects": 6.81}, "with boundaries that limit free paths to 1000 nm, at 300 K": {"pure": 9.68, "with_defects": 8.61}}, "below_which_half_of_the_heat_is_carried_by_relaxation_times_at_300_K": {"frequency_THz": {"pure": 2.9}, "free_path_nm": {"pure": 27}}, "mean_scattering_rates_of_phonons_at_300_K_per_ns": {"1.5 THz": {"by_the_defects": 1.4, "in_the_pure_crystal": 55}, "2 THz": {"by_the_defects": 4.9, "in_the_pure_crystal": 85}, "3 THz": {"by_the_defects": 57, "in_the_pure_crystal": 170}, "4 THz": {"by_the_defects": 58, "in_the_pure_crystal": 270}, "6 THz": {"by_the_defects": 62, "in_the_pure_crystal": 480}, "8 THz": {"by_the_defects": 73, "in_the_pure_crystal": 680}}}, "lowest_resonance": {"frequency_THz": 6.8}, "the_neighbours_of_the_empty_site": [{"to": "1 Zr", "distance_Å": 2.01}, {"to": "1 Zr", "distance_Å": 2.06}, {"to": "1 Zr", "distance_Å": 2.18}, {"to": "1 O", "distance_Å": 2.48}, {"to": "1 O", "distance_Å": 2.54}], "O's_neighbours_in_the_pure_crystal": [{"to": "1 Zr", "distance_Å": 2.06, "stretching_constant_eV_per_Å2": 6.4}, {"to": "1 Zr", "distance_Å": 2.07, "stretching_constant_eV_per_Å2": 5.7}, {"to": "1 Zr", "distance_Å": 2.16, "stretching_constant_eV_per_Å2": 3.1}, {"to": "1 O", "distance_Å": 2.55, "stretching_constant_eV_per_Å2": 4.5}, {"to": "1 O", "distance_Å": 2.59, "stretching_constant_eV_per_Å2": 4.3}]}, "HSE06": {"mean_conductivity_at_300_K_W_per_m_K": {"pure": 10.7, "1e17 per cm³": 10.7, "1e18 per cm³": 10.7, "1e19 per cm³": 10.6, "1e20 per cm³": 9.66, "1e21 per cm³": 6.54}, "defects_per_cm3_that_lower_it_by": {"a tenth": 1e+20, "half": "over 1e21"}, "with_1e20_defects_per_cm3": {"fall_at_300_K_percent": 9.7, "added_thermal_resistivity_at_300_K_m_K_per_kW": 10, "other_conductivities_W_per_m_K": {"along a, at 300 K": {"pure": 10.7, "with_defects": 9.75}, "along b, at 300 K": {"pure": 12.0, "with_defects": 10.7}, "across a and b, at 300 K": {"pure": 9.44, "with_defects": 8.58}, "at 200 K": {"pure": 17.5, "with_defects": 14.7}, "at 400 K": {"pure": 7.95, "with_defects": 7.41}, "at 600 K": {"pure": 5.42, "with_defects": 5.2}, "with boundaries that limit free paths to 20 nm, at 300 K": {"pure": 5.15, "with_defects": 4.77}, "with boundaries that limit free paths to 100 nm, at 300 K": {"pure": 7.5, "with_defects": 6.75}, "with boundaries that limit free paths to 1000 nm, at 300 K": {"pure": 9.53, "with_defects": 8.54}}, "below_which_half_of_the_heat_is_carried_by_relaxation_times_at_300_K": {"frequency_THz": {"pure": 2.9}, "free_path_nm": {"pure": 27}}, "mean_scattering_rates_of_phonons_at_300_K_per_ns": {"1.5 THz": {"by_the_defects": 1.2, "in_the_pure_crystal": 54}, "2 THz": {"by_the_defects": 4.2, "in_the_pure_crystal": 86}, "3 THz": {"by_the_defects": 53, "in_the_pure_crystal": 170}, "4 THz": {"by_the_defects": 59, "in_the_pure_crystal": 280}, "6 THz": {"by_the_defects": 61, "in_the_pure_crystal": 490}, "8 THz": {"by_the_defects": 74, "in_the_pure_crystal": 690}}}, "lowest_resonance": {"frequency_THz": 7.1}, "the_neighbours_of_the_empty_site": [{"to": "1 Zr", "distance_Å": 2.0}, {"to": "1 Zr", "distance_Å": 2.05}, {"to": "1 Zr", "distance_Å": 2.16}, {"to": "1 O", "distance_Å": 2.47}, {"to": "1 O", "distance_Å": 2.52}], "O's_neighbours_in_the_pure_crystal": [{"to": "1 Zr", "distance_Å": 2.05, "stretching_constant_eV_per_Å2": 6.2}, {"to": "1 Zr", "distance_Å": 2.06, "stretching_constant_eV_per_Å2": 5.4}, {"to": "1 Zr", "distance_Å": 2.15, "stretching_constant_eV_per_Å2": 3.3}, {"to": "1 O", "distance_Å": 2.54, "stretching_constant_eV_per_Å2": 4.7}, {"to": "1 O", "distance_Å": 2.57, "stretching_constant_eV_per_Å2": 4.8}]}, "PBEsol": {"mean_conductivity_at_300_K_W_per_m_K": {"pure": 10.8, "1e17 per cm³": 10.8, "1e18 per cm³": 10.8, "1e19 per cm³": 10.7, "1e20 per cm³": 9.74, "1e21 per cm³": 6.51}, "defects_per_cm3_that_lower_it_by": {"a tenth": 9.8e+19, "half": "over 1e21"}, "with_1e20_defects_per_cm3": {"fall_at_300_K_percent": 10, "added_thermal_resistivity_at_300_K_m_K_per_kW": 10, "other_conductivities_W_per_m_K": {"along a, at 300 K": {"pure": 10.4, "with_defects": 9.5}, "along b, at 300 K": {"pure": 12.8, "with_defects": 11.3}, "across a and b, at 300 K": {"pure": 9.34, "with_defects": 8.45}, "at 200 K": {"pure": 17.9, "with_defects": 14.9}, "at 400 K": {"pure": 7.98, "with_defects": 7.42}, "at 600 K": {"pure": 5.42, "with_defects": 5.19}, "with boundaries that limit free paths to 20 nm, at 300 K": {"pure": 5.16, "with_defects": 4.77}, "with boundaries that limit free paths to 100 nm, at 300 K": {"pure": 7.55, "with_defects": 6.77}, "with boundaries that limit free paths to 1000 nm, at 300 K": {"pure": 9.64, "with_defects": 8.59}}, "below_which_half_of_the_heat_is_carried_by_relaxation_times_at_300_K": {"frequency_THz": {"pure": 2.8}, "free_path_nm": {"pure": 28}}, "mean_scattering_rates_of_phonons_at_300_K_per_ns": {"1.5 THz": {"by_the_defects": 1.5, "in_the_pure_crystal": 55}, "2 THz": {"by_the_defects": 5.3, "in_the_pure_crystal": 86}, "3 THz": {"by_the_defects": 56, "in_the_pure_crystal": 170}, "4 THz": {"by_the_defects": 57, "in_the_pure_crystal": 270}, "6 THz": {"by_the_defects": 64, "in_the_pure_crystal": 480}, "8 THz": {"by_the_defects": 71, "in_the_pure_crystal": 710}}}, "lowest_resonance": {"frequency_THz": 3.2}, "the_neighbours_of_the_empty_site": [{"to": "1 Zr", "distance_Å": 2.02}, {"to": "1 Zr", "distance_Å": 2.06}, {"to": "1 Zr", "distance_Å": 2.17}, {"to": "1 O", "distance_Å": 2.46}, {"to": "1 O", "distance_Å": 2.53}], "O's_neighbours_in_the_pure_crystal": [{"to": "1 Zr", "distance_Å": 2.05, "stretching_constant_eV_per_Å2": 6.1}, {"to": "1 Zr", "distance_Å": 2.06, "stretching_constant_eV_per_Å2": 5.7}, {"to": "1 Zr", "distance_Å": 2.15, "stretching_constant_eV_per_Å2": 3.3}, {"to": "1 O", "distance_Å": 2.54, "stretching_constant_eV_per_Å2": 4.3}, {"to": "1 O", "distance_Å": 2.58, "stretching_constant_eV_per_Å2": 4.3}]}}, "agreement": "At 300 K, 1e20 of these defects per cm³ lower the mean conductivity by 10% in r²SCAN, 9.7% in HSE06 and 10% in PBEsol. So the methods agree closely on the added resistivity, whose largest value is 1.05 times the smallest. The lowest resonance is at 6.8 THz in r²SCAN, 7.1 THz in HSE06 and 3.2 THz in PBEsol.", "structure": {"host": {"cell_in_Å": {"r²SCAN": {"a": 5.153, "b": 5.229, "c": 5.327, "β": 99.356}, "HSE06": {"a": 5.146, "b": 5.204, "c": 5.318, "β": 99.431}, "PBEsol": {"a": 5.128, "b": 5.215, "c": 5.293, "β": 99.557}}, "sites_in_r²SCAN": [["Zr", "4e", 0.2237, 0.0419, 0.2903], ["O", "4e", 0.0506, 0.7425, 0.5215], ["O", "4e", 0.4302, 0.1654, 0.6567]], "starting_structure": "a measured one from the Crystallography Open Database"}, "nearby_atoms_in_r²SCAN_in_Å_from_the_empty_site_with_x_along_a_and_y_in_the_plane_of_a_and_b": [["Zr", -1.16, 1.5, 0.67], ["Zr", 1.73, -1.07, 0.28], ["Zr", -0.74, -0.65, -1.94], ["O", -2.25, 0.48, -0.92], ["O", 0.98, -1.7, -1.62], ["O", -0.39, 0.82, 2.55], ["O", 0.58, 2.56, 0.93], ["O", 0.41, 0.9, -2.61], ["O", 0.53, -2.57, 0.99], ["O", 2.4, 0.4, 1.68], ["O", -1.85, -2.23, -0.71], ["O", 2.83, 0.48, -0.94], ["O", -2.74, 0.4, 1.68]]}, "notes": {"on all the methods": ["These values are for this defect alone, spread at random, with no clusters or precipitates. The higher concentrations may be far more than the crystal can dissolve.", "Spin–orbit coupling is left out.", "In r²SCAN, the added resistivity at 1e20 per cm³ changes by 1.2% without the finest mesh of wavevectors, by relaxation times, and by 15% if the second neighbours' own force constants come from the strain alone. So the change in the bonds reaches far, and some of it probably lies beyond the atoms that were moved.", "One of the pure crystal's shear moduli can be found from its long waves in two ways, which elasticity requires to agree. As speeds of sound, they differ by 9% in r²SCAN, probably from errors in the supercell's most distant force constants. ", "The fit of r²SCAN's third-order constants leaves 11% of the cubic forces unexplained, against 3 to 6% in most of our crystals, so the pure crystal's scattering is less sure.", "The pure crystal's own force constants and scattering rates were calculated once beforehand, in 842 core-hours, which the runs below leave out."]}, "run_times": ["r²SCAN relaxation in VASP, 3 runs (71 atoms): 812 to 1,125 s each on 16 vCPUs (AMD EPYC, Intel Xeon).", "r²SCAN force constants in VASP, 3 runs (71 atoms): 1,679 to 4,065 s each on 16 vCPUs (AMD EPYC, Intel Xeon).", "the change in the force constants, and the supercell's stability, 4 runs: 1 to 2 s each on 4 vCPUs (AMD EPYC, Intel Xeon).", "r²SCAN relaxation in VASP (143 atoms): 823 s on 32 vCPUs (Intel Xeon).", "r²SCAN force constants in VASP, 5 runs (143 atoms): 1,355 to 3,901 s each on 32 vCPUs (Intel Xeon).", "the T-matrix, and the Boltzmann equation in phono3py, 3 runs: 155 to 258 s each on 16 vCPUs (AMD EPYC, Intel Xeon).", "the scattering's phase shifts, for any resonances, 3 runs: 66 to 108 s each on 16 vCPUs (AMD EPYC).", "HSE06 relaxation in VASP (71 atoms): 650 s on 32 vCPUs (Intel Xeon).", "HSE06 force constants in VASP, 3 runs (71 atoms): 1,108 to 3,004 s each on 32 vCPUs (AMD EPYC, Intel Xeon).", "PBEsol relaxation in VASP (71 atoms): 213 s on 16 vCPUs (Intel Xeon).", "PBEsol force constants in VASP (71 atoms): 1,284 s on 16 vCPUs (AMD EPYC)."]}